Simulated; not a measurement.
{"formula": "C16H26N2O7", "space_group": "P1", "property": "refractive index and optical absorption", "method": {"name": "r²SCAN+rVV10 by independent particles, moved to HSE06's gap, without excitons, local fields, phonons or spin–orbit coupling", "program": "dft", "known_error": "In our tests on 54 crystals with direct gaps over 1.2 eV, it missed the refractive index measured below the gap by 3% on average, while Abbe numbers were about a quarter too high, and absorption near the edge was often only half the measured."}, "notes": ["Local fields would lower the index and the absorption most for light polarised perpendicular to its chains.", "Coordinates of k are in the reciprocal axes of the conventional cell.", "The remaining notes are on the crystal's structure and ground state.", "The gap in r²SCAN+rVV10 is typically 20 to 30% too narrow, by our tests."], "caution": "Some of these results are doubtful; see the notes after them.", "values": {"refractive_index_at_long_wavelengths": 1.62, "electronic_permittivity": 2.64, "refractive_index_at_589_nm": 1.64, "refractive_index_at_589_nm_by_polarisation": {"at 30° from b": 1.56, "at 55° from a": 1.68, "at 41° from a": 1.69}, "birefringence_at_long_wavelengths": 0.122, "birefringence_at_589_nm": 0.134, "abbe_number": 46, "onset_of_direct_absorption_at_1_per_μm_eV": 5.42, "onset_above_band_gap_eV": 0.03, "onset_of_direct_absorption_at_10_per_μm_eV": 5.74, "direct_absorption_at_589_nm_per_μm": 0, "efficiency_of_an_ideal_solar_cell_0.5_μm_thick_by_direct_absorption_percent": 0.0}, "structure": {"cell": {"a": 7.381, "b": 7.415, "c": 7.914, "alpha": 75.16, "beta": 87.96, "gamma": 83.6}, "sites": [["C", "1a", 0, 0, 0], ["C", "1a", 0.0026, 0.4665, 0.2293], ["C", "1a", 0.0992, 0.8299, 0.5533], ["C", "1a", 0.1961, 0.5047, 0.2545], ["C", "1a", 0.2833, 0.8317, 0.6262], ["C", "1a", 0.3057, 0.323, 0.3545], ["C", "1a", 0.4436, 0.2204, 0.8603], ["C", "1a", 0.492, 0.376, 0.3851], ["C", "1a", 0.6415, 0.2142, 0.9084], ["C", "1a", 0.7738, 0.1695, 0.7696], ["C", "1a", 0.7725, 0.8127, 0.4062], ["C", "1a", 0.811, 0.7051, 0.575], ["C", "1a", 0.8711, 0.055, 0.1381], ["C", "1a", 0.8998, 0.9284, 0.3196], ["C", "1a", 0.9718, 0.1475, 0.8265], ["C", "1a", 0.9751, 0.714, 0.6495], ["H", "1a", 0.0086, 0.2817, 0.8413], ["H", "1a", 0.0069, 0.6319, 0.7813], ["H", "1a", 0.0609, 0.1094, 0.7252], ["H", "1a", 0.1393, 0.9871, 0.047], ["H", "1a", 0.1918, 0.6061, 0.3341], ["H", "1a", 0.1892, 0.5752, 0.0056], ["H", "1a", 0.2183, 0.0983, 0.3062], ["H", "1a", 0.2393, 0.2799, 0.4827], ["H", "1a", 0.2759, 0.8184, 0.7668], ["H", "1a", 0.3457, 0.9584, 0.5624], ["H", "1a", 0.3736, 0.7124, 0.6043], ["H", "1a", 0.3528, 0.2461, 0.9652], ["H", "1a", 0.4144, 0.3329, 0.7423], ["H", "1a", 0.4187, 0.0879, 0.8332], ["H", "1a", 0.5021, 0.6725, 0.045], ["H", "1a", 0.5914, 0.1062, 0.172], ["H", "1a", 0.6487, 0.9383, 0.0627], ["H", "1a", 0.6459, 0.8018, 0.3464], ["H", "1a", 0.6672, 0.3465, 0.9362], ["H", "1a", 0.7161, 0.6376, 0.0393], ["H", "1a", 0.7566, 0.3389, 0.3412], ["H", "1a", 0.7128, 0.6147, 0.645], ["H", "1a", 0.7411, 0.0401, 0.74], ["H", "1a", 0.7511, 0.2823, 0.6508], ["H", "1a", 0.8927, 0.197, 0.1422], ["H", "1a", 0.9739, 0.8617, 0.9865], ["O", "1a", 0.2799, 0.5776, 0.091], ["O", "1a", 0.3163, 0.1821, 0.2637], ["O", "1a", 0.5057, 0.4965, 0.4631], ["O", "1a", 0.6123, 0.7339, 0.0092], ["O", "1a", 0.6281, 0.2881, 0.3196], ["O", "1a", 0.9219, 0.3862, 0.3664], ["O", "1a", 0.9414, 0.513, 0.0766], ["N", "1a", 0.06, 0.9369, 0.392], ["N", "1a", 0.6784, 0.0679, 0.0793]], "relaxed_in": "r²SCAN+rVV10", "starting_structure": "a measured one from the Crystallography Open Database"}, "ground_state": {"method": "r²SCAN+rVV10", "program": "dft", "energy_above_hull_meV_per_atom": 128, "magnetic_order": "none"}, "notes_on_the_results": {"notes": ["Every transition is moved up by 1.19 eV, which makes the least direct gap 5.42 eV, as in HSE06. The band gap in HSE06 is 5.39 eV, and without phonons nothing is absorbed between the two.", "The transition across r²SCAN+rVV10's least direct gap, at the zone-boundary point k = (0.5, 0, 0), is weak: its Kane energy 2|p|²/m is 0.01 eV, as a mean over polarisations. The first transition at that point whose mean Kane energy is 1 eV or more lies 0.95 eV higher.", "Some polarisation reaches 1 per μm at 5.42 eV, but from 5.55 to 5.70 eV none does, and only at 5.94 eV do they all. The first polarisation lies at 38° from b and the last at 35° from b, 70° apart. In between, the strongest absorption falls back to 0.00 per μm, at 5.64 eV.", "Up to 12 eV, the mean ε₂, smoothed by 0.1 eV, has 6 peaks, of which the lowest in energy and the most prominent are 2.0 at 5.8 eV, 2.3 at 6.4 eV, 1.2 at 7.0 eV and 1.2 at 8.0 eV.", "A weaker band lies below the main absorption, and the onset at 1 per μm may be either's.", "The onsets share the error of HSE06's gap. In our tests on crystals other than halides to which it gave 4 to 6 eV, HSE06 missed 14 measured band gaps by 0.4 eV on average, nearly always too narrow, and 28 edges of absorption by as much, either way."]}, "run_times": {"this_property": ["HSE06 single point with band energies (51 atoms, 18 k-points, bands at 6 k-points): 36 s on 16 vCPUs (AMD EPYC).", "r²SCAN+rVV10 single point with independent-particle optics (51 atoms, 48 k-points, 182 bands, k·p interpolation between the k-points): 44 s on 16 vCPUs (AMD EPYC).", "r²SCAN+rVV10 single point with independent-particle optics (51 atoms, 48 k-points, 1 k-point for the optics, 73 empty bands): 38 s on 16 vCPUs (AMD EPYC).", "Together these used 31 vCPU-minutes."]}}